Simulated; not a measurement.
{"formula": "Ca2BiTaO6", "space_group": "P2_1/m", "property": "orbital make-up of the electronic states", "method": {"name": "r²SCAN, with Löwdin's projections of the states", "program": "our DFT code", "known_error": "In our tests on 61 crystals, our DFT code and VASP agreed within 0.05 eV on a centre and 1 point on a share nine times in ten, but another choice of orbitals often changes a share by 10 to 60% of itself, and typically moves a centre by 0.1 eV, or by 0.3 for an early metal's d and 0.7 for a metal's p."}, "notes": ["Our DFT code projects the states on free atoms' orbitals, made orthogonal by Löwdin's method, and our own script averages over energy, so counts and shares are approximate.", "A shell's centre is the mean energy of the middle 80% of its filled states, over all its element's atoms, and its marks are the means around their 10% and 90% points. Its count includes its share of the bonds, so a formally empty shell has one too.", "What a shell has below the lowest energy that is counted, as in the 2s bands of N, O and F, is left out, so its count can be short.", "Energies are from the valence-band top, and states are counted down to −12 eV, or −17 for Bi 6s. A shell may have gaps between its marks, so its centre is a mean and needn't be a level. Weight in a distant band can pull a mark far out, and the centre too.", "The shares of the highest filled and the lowest empty state are means over any states that are degenerate with them. Those within 0.3 eV can differ, since a flatter band nearby can outweigh that state.", "The rest of the states lies in shells that aren't named, such as most elements' outer s, or in no orbital, as between the atoms. Most metals' empty p shells aren't projected on, so their neighbours' counts and shares take in part of that weight.", "The empty d shell of Ca is projected on for the shares, and not for the counts.", "The d shell of Ca is wide enough to take in part of the neighbours' states, so its weight in the filled states can be too high.", "These states are calculated without spin–orbit coupling, which would split Bi 6p and Ta 5d.", "The remaining notes are on the crystal's structure and ground state.", "With spin–orbit coupling a gap in r²SCAN is usually too narrow, so it needn't be nearer the real one than the gap without."], "values": {"filled_shells": {"Bi 6s": {"electrons_per_atom": 1.7, "centre_eV": -8.75, "lower_mark_eV": -11.1, "upper_mark_eV": -0.8}, "Bi 6p": {"electrons_per_atom": 1.3, "centre_eV": -5.2, "lower_mark_eV": -6.3, "upper_mark_eV": -3.4}, "Ta 5d": {"electrons_per_atom": 2.4, "centre_eV": -5.26, "lower_mark_eV": -6.3, "upper_mark_eV": -3.5}, "O 2p": {"electrons_per_atom": 5.1, "centre_eV": -3.79, "lower_mark_eV": -5.9, "upper_mark_eV": -2.3}}, "shares_within_0.3_eV_of_the_valence_band_top_percent": {"O 2p": 69, "Bi 6s": 24, "Ca 3d": 2, "Ta 5d": 1, "Bi 6p": 1, "the rest": 3}, "shares_within_0.3_eV_of_the_conduction_band_bottom_percent": {"Ta 5d": 49, "Bi 6p": 23, "O 2p": 14, "Ca 3d": 8, "the rest": 7}, "shares_of_the_highest_filled_state_percent": {"O 2p": 71, "Bi 6s": 25, "Ca 3d": 1, "the rest": 2}, "shares_of_the_lowest_empty_state_percent": {"Ta 5d": 57, "Bi 6p": 23, "O 2p": 10, "Ca 3d": 6, "the rest": 5}}, "structure": {"cell": {"a": 5.725, "b": 8.021, "c": 5.937, "beta": 90.98}, "sites": [["Ca", "2e", -0.0005, 0.25, 0.5546], ["Ca", "2e", 0.5105, 0.25, 0.0554], ["Bi", "2a", 0, 0, 0], ["Ta", "2d", 0.5, 0, 0.5], ["O", "2e", 0.1458, 0.25, 0.9225], ["O", "2e", 0.3986, 0.25, 0.4542], ["O", "4f", 0.211, 0.5579, 0.6606], ["O", "4f", 0.344, 0.5566, 0.2117]], "relaxed_in": "r²SCAN", "starting_structure": "a calculated one from the Alexandria database"}, "ground_state": {"method": "r²SCAN", "program": "our DFT code", "energy_above_hull_meV_per_atom": 108, "magnetic_order": "none"}, "notes_on_the_results": {"notes": ["The remaining notes are on the crystal's structure and ground state.", "Without spin–orbit coupling, a wide gap in r²SCAN of an oxide of Bi is typically within about 10% of the measured edge of absorption."]}, "run_times": {"this_property": ["Our DFT code, r²SCAN single point with density of states, 2 runs (20 atoms, 75 k-points, 700-point k-mesh for the density of states): 45 to 57 s each on 16 vCPUs (Intel Xeon).", "Of these, the runs added for the analysis of the shells (methods run: r²SCAN) used 12 vCPU-minutes.", "Of these, the runs added for the analysis of the band edges (methods run: r²SCAN) used 15 vCPU-minutes.", "A calculation may also rest on runs that weren't added for it."]}}